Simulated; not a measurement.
{"formula": "Au3AsS3", "space_group": "R3c", "property": "Seebeck coefficient against doping and temperature", "of": {"carriers": "electrons"}, "method": {"name": "Boltzmann equation at a constant relaxation time, on HSE06's bands with spin–orbit coupling, as our own script fitted them to its levels and r²SCAN's", "program": "The DFT code and BoltzTraP2 26.3.1", "known_error": "In our only tests with gaps over 1 eV in r²SCAN, on three oxides and TiCoSb, whose gaps reach 2.2 eV, it fell short of all 14 measured coefficients, typically by a third."}, "notes": ["BoltzTraP2 interpolated the bands from 103 k-points that symmetry leaves distinct, and misses further points near the edges by about 3 meV.", "Each mass is that of one parabolic band with as many electrons and the same conductivity or Seebeck coefficient.", "The values without an axis are for grains of all orientations side by side.", "While one sign of carrier conducts, the coefficient depends on how the relaxation time changes with energy, and not on its length. The second set of values has scattering in proportion to the density of states, which in doped crystals missed measurements by more, nearly always falling short, and sometimes had the wrong sign.", "The highest power factor is sought among the dopings of 10¹⁷ to 10²¹ per cm³ that give the coefficient the carriers' own sign, and leave the Fermi level within 0.5 eV of the gap.", "Doping only moves the Fermi level in the static crystal's bands, which is crude at 10²¹ per cm³. Phonon drag and polarons are left out, and whether the crystal can be so doped or so heated isn't calculated.", "The remaining notes are on the crystal's structure and ground state.", "The gap in r²SCAN is typically 20 to 30% too narrow, by our tests."], "caution": "The crystal's structure or ground state is in some doubt; see the notes after the results.", "structure": {"cell": {"a": 10.879, "c": 9.099}, "sites": [["Au", "18b", 0.0421, 0.4485, 0], ["As", "6a", 0, 0, 0.1219], ["S", "18b", 0.2104, 0.0899, 0.4914]], "relaxed_in": "r²SCAN", "starting_structure": "a guess, made by putting other elements into another crystal's structure, and relaxing or resizing it with learned potentials"}, "values": {"net_doping_per_cm3": [1e+18, 1e+19, 1e+20, 1e+21], "seebeck_coefficient_microvolt_per_K": {"300 K": [-450, -262, -138, -37], "600 K": [-598, -402, -224, -70], "900 K": [-662, -464, -272, -96]}, "seebeck_coefficient_with_scattering_by_density_of_states_microvolt_per_K": {"300 K": [-368, -178, -31, -14], "600 K": [-479, -284, -112, -25], "900 K": [-556, -359, -174, -41]}, "seebeck_coefficient_by_axis_microvolt_per_K": {"a": {"300 K": [-454, -266, -143, -38], "600 K": [-602, -407, -228, -68], "900 K": [-664, -466, -273, -92]}, "c": {"300 K": [-444, -256, -130, -36], "600 K": [-589, -394, -217, -72], "900 K": [-659, -461, -270, -102]}}, "conductivity_over_relaxation_time_1e18_per_ohm_m_s": {"300 K": [0.071, 0.7, 6.3, 45], "600 K": [0.059, 0.58, 5.5, 39], "900 K": [0.048, 0.48, 4.6, 34]}, "conductivity_over_relaxation_time_by_axis_1e18_per_ohm_m_s": {"a": {"300 K": [0.065, 0.65, 6.0, 45], "600 K": [0.056, 0.56, 5.3, 39], "900 K": [0.047, 0.46, 4.5, 33]}, "c": {"300 K": [0.083, 0.81, 6.9, 44], "600 K": [0.064, 0.63, 5.8, 40], "900 K": [0.051, 0.5, 4.8, 35]}}, "fermi_level_above_the_conduction_band_bottom_eV": {"300 K": [-0.06, 0.0, 0.1, 0.26], "600 K": [-0.21, -0.09, 0.05, 0.25], "900 K": [-0.39, -0.21, -0.02, 0.23]}, "conductivity_mass_in_electron_masses": {"300 K": [0.4, 0.4, 0.45, 0.63], "600 K": [0.48, 0.48, 0.51, 0.71], "900 K": [0.59, 0.59, 0.62, 0.83]}, "seebeck_mass_in_electron_masses": {"300 K": [0.71, 0.75, 1.2, 1.2], "600 K": [1.1, 1.1, 1.3, 1.2], "900 K": [1.2, 1.2, 1.3, 1.1]}, "highest_power_factor_over_relaxation_time_1e10_W_per_m_K2_s": {"300 K": 16, "600 K": 34, "900 K": 44}, "doping_at_that_power_factor_per_cm3": {"300 K": 3e+20, "600 K": 3e+20, "900 K": 4e+20}, "seebeck_coefficient_at_that_power_factor_microvolt_per_K": {"300 K": -101, "600 K": -151, "900 K": -173}, "gap_of_these_bands_eV": 2.27}, "ground_state": {"method": "r²SCAN", "program": "dft", "energy_above_hull_meV_per_atom": 25, "magnetic_order": "none"}, "notes_on_the_results": {"notes": ["The bands are r²SCAN's, corrected by a fit to HSE06's own levels at 36 k-points. Near the edges the fit misses a point that is left out of it by about 4 meV, on average.", "The bands have a gap of 2.27 eV, against a gap of 1.75 eV in r²SCAN with spin–orbit coupling.", "Within 0.3 eV of their bottom, the conduction bands have minima at a point near k = (0, 0, 0.5) (2 valleys), at a point near k = (0.37, 0, 0.12) (6 valleys, in one spin–orbit branch, 0.10 eV higher) and at a point near k = (0.43, 0, 0.13) (6 valleys, in one spin–orbit branch, 0.12 eV higher). Here k is in the reciprocal axes of the conventional cell. Valleys with a barrier of under 15 meV between them count as one. Where the coupling parts the spins, a valley that is named for a point may lie beside it.", "The remaining notes are on the crystal's structure and ground state.", "Learned potentials relaxed some other structures of this formula and put them higher, and DFT didn't calculate them, so one may still be lower."]}, "run_times": {"this_property": ["r²SCAN+SOC single point with band energies, 6 runs (14 atoms, 54 k-points): from 24 s (bands at 4 k-points) to 65 s (bands at 42 k-points) on 16 vCPUs, summing to 4.0 min.", "Gaussian-process model of a hybrid's correction to the bands, 3 runs: 1 to 2 s each on 4 vCPUs (AMD EPYC), summing to 4 s.", "HSE06+SOC single point with band energies, 5 runs (14 atoms, 3×3×3 k-mesh, bands at 6 k-points, light settings): 1.8 to 6.0 min each on 32 vCPUs, summing to 20 min.", "BoltzTraP2, band interpolation and Boltzmann transport (14 atoms, 26 bands, 103 irreducible k-points): 7 s on 4 vCPUs (AMD EPYC).", "BoltzTraP2, band interpolation and search for valleys (14 atoms, 26 bands, 103 irreducible k-points): 2 s on 4 vCPUs (AMD EPYC).", "Together these used 12 vCPU-hours."]}}